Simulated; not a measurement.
{"material": "amorphous Si₆₈Sr₂₀Al₁₂ oxide", "family": "silicate glasses and oxynitrides", "design": {"base": "Si", "second": "Al", "second_percent": 12, "third": "Sr", "third_percent": 20, "fourth": null, "fourth_percent": 0, "nitrogen": 0}, "nominal_atomic_percent": {"Al": 4.38, "O": 63.5, "Si": 24.82, "Sr": 7.3}, "method": "One cell of this glass, which learned potentials quenched from the melt and DFT then relaxed. One cell's values scatter about the glass's. Springs kept the hot anions from pairing. So fast a quench leaves more disorder than a real glass has, and the composition may really crystallise or unmix. VASP then calculated the cells in r²SCAN+rVV10 at one k-point, without spin. A cell counts as relaxed if no force is over 0.15 eV/Å. A learned potential proposes how the ions follow a strain or a field, and directions in which it slides are pinned. That can leave one cell's modulus a fifth too high. The moduli are Voigt's averages, an upper bound. Neighbours are counted within 1.32 times the cation's usual distance to its three nearest anions, and their means are over the cations. The mean bond length averages each kind of bond's median. The formation energy is from the elements' crystals and molecules, whose runs had their own cutoff and k-meshes, with no correction. The electrons' responses are plain r²SCAN's. The spectrum is of independent electrons on a finer mesh, with the empty bands raised by HSE06's shift. Tauc's line is fitted where α is 30,000 to 200,000 per cm, and no gap is given where it ends well below the cells' lowest transitions. The index is at 633 nm, from ε∞ in a finite field, with that spectrum's dispersion.", "check_against_measurements": {"summary": "Against measurements on dense films and bulk glasses of oxides and oxynitrides, this method's mean error, and its root-mean-square error in a change, were: density 1% low and 5% (45 cases); Young's modulus 18% low and 21% (29 cases); index 1% high and 3% (34 cases); dielectric constant κ 3% low and 37% (76 cases); Tauc gap 13% low and 23% (31 cases, and 1 with no value). Over amorphous materials of all sorts, they were 1% high and 2% for 50 bond lengths, and 1% high and 13% for 53 coordination numbers. No formation energy or thermal conductivity was compared.", "properties": {"density": {"bar": "met", "least_change_taken_as_resolved": "12%"}, "Young's modulus": {"bar": "missed, with an error in a change of 21% (23% among films), against a bar of 11% and 64% for predicting no change", "least_change_taken_as_resolved": "26%"}, "refractive index": {"bar": "missed, with an error in a change of 4.1% among films, against a bar of 3.5% and 19% for predicting no change", "least_change_taken_as_resolved": "7%"}, "dielectric constant κ": {"bar": "missed, with an error in a change of 37% (45% among films), against a bar of 15% and 90% for predicting no change", "least_change_taken_as_resolved": "57%"}, "Tauc gap": {"bar": "missed, with an error in a change of 23%, against a bar of 9% and 39% for predicting no change", "least_change_taken_as_resolved": "26%"}, "mean bond length": {"bar": "missed, with an error in a change of 2.7% among films, against a bar of 2% and 22% for predicting no change", "least_change_taken_as_resolved": "4%"}, "mean coordination number": {"bar": "missed, with an error in a change of 13% (15% among films), against a bar of 10% and 69% for predicting no change", "least_change_taken_as_resolved": "17%"}}}, "atoms_in_the_cell": {"Al": 4, "O": 63, "Si": 25, "Sr": 7}, "density_g_per_cm3": 2.827, "youngs_modulus_gpa": 58.411, "mean_coordination": 4.444, "mean_bond_length_angstrom": 1.915, "formation_energy_ev_per_atom": -3.09, "bulk_modulus_gpa": 31.742, "shear_modulus_gpa": 24.475, "failures": [], "structure_from_the_learned_potential": {"cubic_cell_side_angstrom": 11.367, "positions_angstrom": {"Al": [[2.216, 2.253, 7.187], [2.599, 10.706, 6.505], [8.379, 5.828, 3.19], [8.845, 5.77, 9.325]], "O": [[8.725, 5.54, 1.485], [7.021, 0.199, 10.482], [5.023, 0.106, 3.035], [3.263, 6.166, 2.302], [9.252, 10.745, 9.365], [4.466, 10.704, 9.51], [10.212, 4.93, 6.24], [9.531, 2.966, 1.177], [7.808, 4.945, 8.224], [2.341, 4.438, 0.495], [0.284, 1.986, 11.185], [3.34, 8.612, 0.582], [5.339, 10.202, 0.545], [2.875, 2.877, 8.723], [3.887, 7.954, 9.331], [4.347, 6.668, 4.611], [6.208, 7.836, 0.531], [4.832, 8.36, 2.627], [6.522, 9.152, 9.727], [10.276, 10.003, 7.107], [0.277, 4.313, 3.985], [9.357, 0.515, 0.394], [3.444, 5.298, 9.07], [1.283, 9.676, 5.948], [4.864, 3.286, 10.379], [6.106, 5.931, 6.373], [11.367, 0.457, 5.531], [5.34, 1.524, 5.194], [7.734, 10.631, 7.152], [8.953, 4.383, 3.959], [5.195, 4.135, 4.714], [11.031, 1.213, 2.312], [5.898, 10.249, 5.303], [9.528, 4.687, 10.539], [0.816, 9.464, 0.94], [9.657, 1.142, 7.458], [9.385, 7.295, 3.45], [4.263, 6.261, 11.257], [0.514, 2.588, 7.127], [3.79, 2.423, 3.295], [8.387, 9.439, 0.116], [2.119, 9.7, 9.947], [8.312, 7.119, 10.348], [10.223, 6.347, 8.476], [4.894, 4.36, 1.41], [1.108, 7.301, 10.923], [1.037, 6.127, 7.26], [8.126, 8.753, 5.312], [2.312, 0.58, 7.628], [2.939, 0.851, 1.437], [7.213, 3.694, 0.254], [8.225, 11.33, 4.616], [3.104, 2.856, 5.825], [10.395, 7.451, 5.973], [10.004, 2.583, 5.268], [10.549, 9.489, 4.453], [2.419, 8.235, 3.755], [5.317, 3.931, 7.891], [3.382, 9.451, 7.437], [3.396, 11.08, 5.004], [6.763, 6.06, 3.747], [5.463, 1.879, 1.182], [5.812, 6.273, 9.01]], "Si": [[4.344, 2.776, 4.829], [4.29, 1.282, 2.171], [10.32, 4.162, 4.822], [4.377, 6.492, 9.692], [7.352, 8.277, 10.827], [3.67, 7.398, 3.275], [6.316, 5.241, 7.817], [1.809, 8.694, 11.305], [5.664, 5.685, 4.821], [7.524, 10.272, 5.541], [10.752, 1.726, 6.408], [3.596, 5.272, 1.001], [3.457, 9.472, 9.022], [9.557, 8.189, 4.793], [5.82, 10.481, 10.381], [9.174, 10.996, 7.775], [4.9, 8.709, 1.062], [10.502, 1.624, 0.846], [5.657, 3.322, 0.445], [10.833, 6.223, 6.979], [11.163, 10.228, 5.784], [8.748, 4.24, 0.515], [8.526, 10.947, 10.778], [4.153, 3.79, 9.005], [4.95, 0.015, 4.666]], "Sr": [[10.321, 7.729, 0.925], [1.54, 10.484, 2.987], [1.416, 3.093, 2.369], [2.236, 0.951, 10.361], [2.474, 7.496, 6.101], [0.91, 5.166, 9.71], [8.681, 1.798, 3.375]]}}, "structure_relaxed_by_dft": {"cubic_cell_side_angstrom": 11.261, "positions_angstrom": {"Al": [[2.145, 2.259, 7.076], [2.61, 10.611, 6.352], [8.214, 5.8, 3.125], [8.778, 5.745, 9.256]], "O": [[8.602, 5.511, 1.44], [6.981, 0.215, 10.355], [5.189, 0.14, 3.008], [3.31, 6.026, 2.365], [9.281, 10.615, 9.384], [4.433, 10.637, 9.34], [9.849, 4.987, 6.158], [9.548, 2.994, 1.216], [7.76, 4.811, 8.226], [2.372, 4.297, 0.572], [0.265, 1.952, 10.984], [3.24, 8.563, 0.594], [5.251, 10.14, 0.509], [2.818, 2.854, 8.612], [3.915, 7.915, 9.253], [4.26, 6.68, 4.679], [6.102, 7.766, 0.573], [4.711, 8.356, 2.647], [6.471, 9.053, 9.64], [10.234, 9.925, 7.046], [0.135, 4.327, 4.0], [9.232, 0.554, 0.504], [3.395, 5.26, 8.964], [1.274, 9.667, 5.748], [4.845, 3.248, 10.226], [6.161, 5.915, 6.329], [11.2, 0.546, 5.464], [5.325, 1.527, 5.206], [7.679, 10.447, 7.229], [8.697, 4.307, 3.869], [5.136, 4.154, 4.704], [11.044, 1.2, 2.292], [5.883, 10.126, 5.317], [9.565, 4.69, 10.444], [0.714, 9.384, 0.832], [9.545, 1.139, 7.485], [9.298, 7.196, 3.415], [4.167, 6.217, 11.171], [0.451, 2.641, 7.072], [3.864, 2.403, 3.226], [8.278, 9.361, 0.202], [2.076, 9.601, 9.778], [8.229, 7.044, 10.317], [10.044, 6.455, 8.354], [4.99, 4.331, 1.355], [1.106, 7.176, 10.765], [0.96, 5.833, 7.218], [8.115, 8.601, 5.36], [2.284, 0.58, 7.479], [2.981, 0.757, 1.442], [7.246, 3.604, 0.133], [8.225, 11.2, 4.733], [3.013, 2.838, 5.684], [10.532, 7.407, 5.836], [9.75, 2.592, 5.277], [10.417, 9.454, 4.349], [2.271, 8.089, 3.677], [5.251, 3.891, 7.735], [3.324, 9.319, 7.285], [3.421, 10.98, 4.86], [6.616, 6.117, 3.673], [5.479, 1.83, 1.094], [5.777, 6.171, 8.964]], "Si": [[4.334, 2.767, 4.783], [4.346, 1.234, 2.123], [10.037, 4.152, 4.783], [4.332, 6.435, 9.611], [7.261, 8.2, 10.781], [3.601, 7.33, 3.289], [6.298, 5.168, 7.754], [1.745, 8.604, 11.133], [5.596, 5.709, 4.815], [7.496, 10.114, 5.611], [10.566, 1.764, 6.39], [3.622, 5.175, 1.03], [3.429, 9.39, 8.868], [9.53, 8.103, 4.735], [5.768, 10.403, 10.244], [9.132, 10.864, 7.796], [4.798, 8.664, 1.07], [10.461, 1.625, 0.847], [5.685, 3.27, 0.367], [10.683, 6.146, 6.909], [11.038, 10.206, 5.675], [8.734, 4.207, 0.492], [8.464, 10.856, 10.749], [4.107, 3.759, 8.873], [4.994, 0.015, 4.627]], "Sr": [[10.226, 7.576, 0.876], [1.515, 10.354, 2.882], [1.449, 3.089, 2.534], [2.234, 0.919, 10.262], [2.205, 7.385, 6.014], [0.895, 4.963, 9.653], [8.58, 1.677, 3.33]]}}, "run_times": ["melt and quench on the learned potential PET-MAD-S 1.6 (with VASP's single points, to correct its pressure), 6 runs (99 to 101 atoms): 5,498 to 10,997 s each on 4 vCPUs (AMD EPYC).", "r²SCAN+rVV10 relaxation in VASP, 6 runs (99 to 101 atoms): 387 to 1,613 s each on 16 vCPUs (AMD EPYC, Intel Xeon).", "r²SCAN response to a field in VASP, 4 runs (99 to 101 atoms): 792 to 1,695 s each on 16 vCPUs (AMD EPYC, Intel Xeon).", "r²SCAN+rVV10 force constants in VASP, 4 runs (99 to 101 atoms): 314 to 793 s each on 16 vCPUs (AMD EPYC, Intel Xeon).", "r²SCAN+rVV10 elastic constants in VASP, 6 runs (99 to 101 atoms): 449 to 1,079 s each on 16 vCPUs (AMD EPYC).", "HSE06 levels in VASP, 4 runs (99 to 101 atoms): 149 to 216 s each on 16 vCPUs (AMD EPYC).", "r²SCAN optical spectrum in VASP, 4 runs (99 to 101 atoms): 541 to 899 s each on 16 vCPUs (AMD EPYC).", "r²SCAN response to a field in VASP (again, by damped steps, as the Born charges had missed their sum rule) (101 atoms): 2,931 s on 16 vCPUs (AMD EPYC)."]}